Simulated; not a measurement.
{"formula": "Mn3NiPd12", "space_group": "P4/mmm", "property": "magnetic ground state among collinear orders", "method": {"name": "r²SCAN", "program": "dft", "known_error": "On metals of V to Ni other than oxides and halides in our tests, it told rightly whether a magnet has a net moment or is an antiferromagnet in 82 of 96, made strong magnets' net moments 14% too large on average, and gave moments to 13 of 22 that have no magnetic order. Its competing phases and elements may have used any of our builds. Put on one zero, their energies agreed within 0.13 meV per atom in nine of ten, but about one magnetic run in fifty ended in another state."}, "notes": ["The moments are spins alone, and a site's is that within a sphere whose radius is about 0.4 of its atom's shortest bond.", "A label such as Mn1 counts that element's sites, in the structure's order.", "Moments that are too large can reverse the polarisation's sign, as they do in iron.", "In our tests r²SCAN made most magnetic metals' net moments too large, a few by over half. A weak moment can be several times too large, and even a large one may not be real."], "caution": "Some of these results are doubtful; see the notes after them.", "structure": {"cell": {"a": 3.88, "c": 15.569}, "sites": [["Mn", "1a", 0, 0, 0], ["Mn", "2g", 0, 0, 0.252], ["Ni", "1b", 0, 0, 0.5], ["Pd", "1c", 0.5, 0.5, 0], ["Pd", "1d", 0.5, 0.5, 0.5], ["Pd", "2h", 0.5, 0.5, 0.2529], ["Pd", "4i", 0, 0.5, 0.1264], ["Pd", "4i", 0, 0.5, 0.3793]], "relaxed_in": "r²SCAN", "starting_structure": "a calculated one from the Alexandria database"}, "values": {"magnetic_order": "ferromagnetic", "kind_of_order_is_decided_in_this_method": true, "net_moment_μB_per_formula_unit": 17.0, "magnetisation_T": 0.85, "site_moments_μB": {"Mn1": 4.17, "Mn2": 4.18, "Ni": 1.07, "Pd1": 0.26, "Pd2": 0.34, "Pd3": 0.27, "Pd4": 0.25, "Pd5": 0.33}, "spin_polarisation_at_fermi_level_percent": -56, "list_of_orders": [{"order": "parallel spins", "energy_meV_per_magnetic_atom": 0}, {"order": "spins opposed in 1/4 of the Mn1–Mn1 pairs at 3.88 Å, none of the Mn1–Mn2 pairs at 3.92 Å and none of the Mn2–Mn2 pairs at 7.72 Å", "energy_meV_per_magnetic_atom": 18.5}, {"order": "spins opposed in all of the Mn1–Mn1 pairs at 3.88 Å, none of the Mn1–Mn2 pairs at 3.92 Å and none of the Mn2–Mn2 pairs at 7.72 Å", "energy_meV_per_magnetic_atom": 21}]}, "ground_state": {"method": "r²SCAN", "program": "dft", "energy_above_hull_meV_per_atom": 20}, "notes_on_the_results": {"notes": ["By their coarse meshes of k-points, the list's energies can be several meV off.", "The polarisation is averaged over about 0.1 eV, and is negative since it favours the minority spin.", "This is the lowest state found from 15 collinear starts. The list's distances and energies, per Mn or Ni atom, are from rougher runs with fewer k-points, on the structure relaxed from parallel spins. With the full k-points, and relaxed only where that promised a gain, the best other state of short period (spins opposed in all of the Mn1–Mn1 pairs at 3.88 Å, none of Mn1–Mn2 at 3.92 Å and none of Mn2–Mn2 at 7.72 Å) lies 28 meV per Mn or Ni atom higher. An order that turns over less often, as with two layers up and two down, or unevenly, as with one spin in four, lies closer to parallel spins, at +12.7 meV per Mn or Ni atom with the full k-points, but isn't counted as the best other state. The list leaves out further states, from +27 up."]}}